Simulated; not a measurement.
{"formula": "Rb6Zn4Sn5S17", "space_group": "I-4m2", "property": "relaxed structure and formation energy", "method": {"name": "r²SCAN+rVV10", "program": "dft"}, "notes": ["The values with spin–orbit coupling rest on a further run, with no atom moved. All the others leave it out.", "The hull is built from a list of measured and predicted phases of these elements, in the same method. Most of those were relaxed by a learned potential and then loosely by DFT, which in a few left the potential's cell as it was.", "A label such as Rb1 counts that element's sites, in the structure's order.", "The formation energy is relative to bcc Rb, hcp Zn, grey Sn and orthorhombic S₈.", "The gap in r²SCAN+rVV10 is typically 20 to 30% too narrow, by our tests."], "structure": {"cell": {"a": 13.893, "c": 9.771}, "sites": [["Rb", "2a", 0, 0, 0], ["Rb", "2c", 0, 0.5, 0.25], ["Rb", "8g", 0.2584, 0.2584, 0], ["Zn", "8i", 0.1373, 0, 0.6362], ["Sn", "2d", 0, 0.5, 0.75], ["Sn", "8i", 0.2241, 0, 0.2805], ["S", "2b", 0, 0, 0.5], ["S", "8i", 0.2815, 0, 0.5109], ["S", "8i", 0.3562, 0, 0.1102], ["S", "16j", 0.135, 0.1409, 0.2236]], "relaxed_in": "r²SCAN+rVV10", "before_relaxation": {"source": "a guess, made by putting other elements into another crystal's structure, and relaxing or resizing it with learned potentials", "space_group": "C2", "cell": {"a": 10.026, "b": 19.727, "c": 11.058, "beta": 116.59}, "sites": [["Rb", "2a", 0, 0, 0], ["Rb", "2a", 0, 0.2556, 0], ["Rb", "2a", 0, 0.5124, 0], ["Rb", "2b", 0, 0.5782, 0.5], ["Rb", "4c", 0.2497, 0.769, 0.4891], ["Zn", "4c", 0.0669, 0.688, 0.8646], ["Zn", "4c", 0.2024, 0.8258, 0.1369], ["Sn", "2b", 0, 0.0051, 0.5], ["Sn", "4c", 0.1071, 0.8672, 0.7777], ["Sn", "4c", 0.1698, 0.1455, 0.7754], ["S", "2a", 0, 0.7571, 0], ["S", "4c", 0.0617, 0.079, 0.3559], ["S", "4c", 0.091, 0.2604, 0.7248], ["S", "4c", 0.1311, 0.618, 0.2787], ["S", "4c", 0.1312, 0.7518, 0.7206], ["S", "4c", 0.1423, 0.8982, 0.2742], ["S", "4c", 0.2067, 0.9336, 0.6451], ["S", "4c", 0.221, 0.3924, 0.9945], ["S", "4c", 0.2304, 0.119, 0.0052]]}}, "values": {"formation_energy_eV_per_atom": -0.969, "energy_above_hull_meV_per_atom": 13, "cohesive_energy_eV_per_atom": 3.51, "band_gap_eV": 1.98, "gap_is_direct": false, "least_direct_gap_eV": 2.03, "density_g_per_cm3": 3.37, "volume_Å3_per_atom": 29.47, "magnetic_order": "none", "formation_energy_with_spin_orbit_eV_per_atom": -0.967, "band_gap_with_spin_orbit_eV": 1.98, "least_direct_gap_with_spin_orbit_eV": 2.03, "dimensions_of_bonding": 3, "is_polar": false, "nearest_neighbours_Å": {"Zn–S": 2.32, "Sn–S": 2.38, "Rb–S": 3.22}, "neighbours": {"Rb1": "8 S at 3.48 Å [RbS₈ cube]", "Rb2": "8 S (4 at 3.83 and 4 at 4.05 Å)", "Rb3": "8 S (6 at 3.22 to 3.40 and 2 at 3.99 Å), 2 Zn at 3.89 Å and 2 Sn at 3.99 Å [1 more S at 4.75 Å]", "Zn": "4 S (2 at 2.32, 1 at 2.33 and 1 at 2.35 Å) [ZnS₄ tetrahedron, angles 107 to 114°]", "Sn1 and Sn2": "4 S at 2.38 to 2.48 Å [SnS₄ tetrahedron, angles 103 to 113°]", "S1": "4 Zn at 2.33 Å", "S2": "1 Zn at 2.35 Å, 1 Sn at 2.39 Å (Zn–S–Sn 102°) and 3 Rb (2 at 3.40 and 1 at 3.83 Å)", "S3": "2 Sn at 2.42 and 2.48 Å (103° apart) and 3 Rb (2 at 3.99 and 1 at 4.05 Å)", "S4": "1 Zn at 2.32 Å, 1 Sn at 2.38 Å (Zn–S–Sn 105°) and 3 Rb (1 at 3.22, 1 at 3.38 and 1 at 3.48 Å)"}, "shortest_distances_of_other_pairs_Å": {"Zn–Sn": 3.68, "Zn–Zn": 3.79, "Sn–Sn": 3.84}, "lowest_mixture_of_other_formulas": [{"formula": "Rb2Sn2S5", "space_group": "C2/c", "share_of_atoms": 0.609, "formation_energy_eV_per_atom": -0.938, "structure_is_by_analogy": true}, {"formula": "ZnS", "space_group": "F-43m", "share_of_atoms": 0.208, "formation_energy_eV_per_atom": -0.973, "structure_is_from": "the Materials Project"}, {"formula": "Rb10Zn4Sn4S17", "space_group": "R3m", "share_of_atoms": 0.182, "formation_energy_eV_per_atom": -1.141, "structure_is_by_analogy": true}], "energy_above_that_mixture_meV_per_atom": 13}, "notes_on_the_results": {"notes": ["DFT reaches this structure both by itself and after a learned potential has taken the relaxation's first steps. No distortion of lower symmetry was looked for, except any that an order of spins or orbitals brings, so the crystal may be unstable against one.", "The crystal's relaxation began in space group C2 with 32 atoms in the primitive cell, and ended within 0.03 Å of the higher symmetry of space group I-4m2.", "Through its 4 S, Zn shares corners with 3 Zn (Zn–S–Zn 109 to 110°) and 3 Sn. Through its 4 S, Sn1 shares corners with 4 Sn (Sn–S–Sn 103°). Through its 4 S, Sn2 shares corners with 3 Zn and 1 Sn (Sn–S–Sn 103°). That count leaves out Rb.", "No other structure of this formula was found to lie lower.", "No moments survive from a start with parallel spins.", "The band gap is indirect, from a point near k = (0.02, 0.02, 0.48) to Γ. The least direct gap lies at Γ. Here k is in the reciprocal axes of the conventional cell."], "on_the_method": {"known_error": "On compounds with a large volume per atom in our tests, it missed measured formation enthalpies by 0.06 eV per atom and volumes by 1.7% on average. Its competing phases and elements may have used any of our builds. Put on one zero, their energies agreed within 0.13 meV per atom in nine of ten, but about one magnetic run in fifty ended in another state."}}, "run_times": {"relaxation_and_ground_state": ["The learned potential PET-MAD, first guess at the structure, which DFT may not use (32 atoms): 18 s on 4 vCPUs (AMD EPYC).", "r²SCAN+rVV10 single point, 2 runs (32 atoms, 12 k-points, spin-polarised): 22 to 25 s each on 16 vCPUs (Intel Xeon).", "r²SCAN+rVV10 single point (32 atoms, 8 k-points): 16 s on 4 vCPUs (AMD EPYC).", "r²SCAN+rVV10 relaxation, 3 runs (32 atoms): from 19 s (8 k-points, 9 steps) to 39 s (12 k-points, 8 steps) on 16 vCPUs, summing to 80 s.", "r²SCAN+rVV10 single point with band energies, 3 runs (32 atoms, 20 k-points): from 24 s (bands at 32 k-points) to 98 s (bands at 45 k-points) on 16 vCPUs, summing to 2.8 min.", "r²SCAN+rVV10+SOC single point with band energies (32 atoms, 8 k-points, bands at 12 k-points): 33 s on 16 vCPUs (AMD EPYC).", "Together these used 89 vCPU-minutes."]}}